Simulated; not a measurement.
{"film": "RuSi", "face": "CsCl-type RuSi(110)", "precursor": "[RuCl2(CO)3]2", "co_reactants": ["SiCl4", "H2"], "about": "A calculated cycle of thermal atomic layer deposition (ALD), in growth on one face of the film itself, so it says nothing of nucleation on another material. Its values are calculated, and use a measurement only where they say so. The precursor and the process may never have been tried, and volatility wasn't calculated. * marks an adsorbed species, (g) a gas and (s) a solid. Formulas show which atoms are joined, and no multiple bonds.", "caveat": "In rev-vdW-DF2's tests of this slab with Cl, CO and an adatom, a finer k-mesh than the energies' moved an energy of adsorption by up to 0.03 eV (1.5%), a wider cell (where the site was the same) by 0.02 eV (1.1%), and more held layers by 0.04 eV (2.2%), where the percentages are of those energies' mean size. The film is taken to be this form of the crystal, though it may grow in another, or be amorphous.", "series": ["Thermal ALD on CsCl-type RuSi(110) with SiCl4 and then H2, in which the metal's precursor changes", "Thermal ALD on CsCl-type RuSi(110) from [RuCl2(CO)3]2, in which the co-reactant changes", "Thermal ALD from [RuCl2(CO)3]2 and SiCl4 and then H2, in which the film or its face changes"], "conditions": "[RuCl2(CO)3]2 at 10 Pa for 2 s, then SiCl4 at 100 Pa for 10 s, then H2 at 100 Pa for 10 s, each followed by 5 s in vacuum. Single RuCl2(CO)3 units are in equilibrium with larger molecules, which are taken to land as such units with no barrier.", "method": {"slab": "The slab was cut from the crystal at rev-vdW-DF2's lattice (a = 2.931 Å), and is 6.3 Å thick, with its lowest 50% of atoms held and Ru and Si outermost. In rev-vdW-DF2 it had the lowest surface energy of 8 endings of 5 low-index faces that aren't polar, each in its smallest cell, at chemical potentials midway between those of the film's equilibria with its two neighbouring solids.", "dft": "Plane-wave PAW DFT in our DFT code. Each adsorbed fragment and each step was calculated alone on a slab about 11 to 14 Å wide. Learned potentials proposed poses and paths, and rev-vdW-DF2 gave the structures and the adsorbates' harmonic vibrations. r²SCAN+rVV10, optB88-vdW and RPBE are single points on those. optB88-vdW is close kin to rev-vdW-DF2, so their agreement shows little. RPBE has no dispersion, and can leave a molecule unbound on those structures, which acts as a false barrier to its landing, so its kinetics means little for bulky precursors.", "network": "The steps were listed by rule: the loss of each ligand, the scissions of small fragments, chosen transfers of H and of ligands, and the ways to volatile products. A step outside that list may be faster. A metal complex or silane that any of our cycles doses is taken only in the pose in which it lands, even where a step makes it on the face. Some have a form that is lower by 0.2 to about 2 eV, so such a step can be far too slow. No step here joins C* to C2*, which can matter. ", "rates": "Harmonic transition-state theory, on the adsorbates' own modes less a saddle's lowest, with those under 50 cm⁻¹ raised to that, and ideal gases with their full entropy. There's no tunnelling, and equivalent paths count once. Diffusion and a molecule's landing in its adsorbed state are assumed to have no barrier. An atom joins or leaves a solid, with no barrier, as a bare adatom. On a flat face a lone one usually lies well above the solid, so the last ligand may leave more easily at a real step or island. A metal atom can also do so with one of the face's O, as at a kink, and in a further run with one halogen. Either can give etching, which may or may not be real. Where DFT's layers of a compound film's own elements, or of Al or Zn, gather into islands, atoms also pass straight between those and the solids, which can speed etching as well as growth, though a step's values are a lone adatom's. Other atoms first have to leave theirs.", "simulation": "Our own mean-field rate equations, with 15 sites a nm² and nothing fitted to measurements, ran from the clean face for up to 100 cycles. Residues can go on building up for thousands, so even a growth that isn't marked as still changing may later fall, or stop. By-products never return, one with a metal, Si or B but no C or H leaves no faster than its vapour pressure in that functional allows (where it isn't also a reactant, and the calculated solids and 100 Pa of O2 can make it up; RPBE's is often many powers of ten above the others', and can give false etching), and the face keeps its structure. In a cycle, residues stay on top and block the face, and a solid that their chemical potentials favour is only noted. The precursor was also run by itself, on the steps that all its cycles on this face share, and once more with its metal's carbides, nitrides, oxides and phosphides free to grow and one atomic layer of the film within reach. Any carbon of its own can also become graphite, with no barrier, in a third such run, and in no other. In those three its own O, and its N except on a nitride, are crowded as its other fragments are. No other solid has a surface of its own, so the model can miss the growth of an oxide that ends a real window. The cycles ended sooner only where they repeated exactly, or were very slow to integrate. Any others are marked as still changing if their deposit varied by over 5% plus 0.005 atoms a nm² in the last 30, unless they swing. A swing's mean can depend on the time steps. The metal and each calculated compound of the film's two elements can grow, with no barrier to nucleation or to mixing, though a bare metal atom reaches a compound only through its pure solid, and one atomic layer of the earlier film can react in each cycle, or in the whole of a reactant's run by itself. Many windows rest on that depth. Si or B that nothing takes up stays adsorbed, so its dose limits itself by assumption. Bare foreign adatoms that are under 1e-20 a site name no solid, unless the face also holds islands of them, or bare carbon chains. A gas whose solids weren't calculated is assumed to have another halide's vapour pressure: RuCl3 takes RuI3's. In rev-vdW-DF2 at 300 °C, 37 pairs of one metal's like chlorides, bromides and iodides, of which at least one was under 100 Pa, differed by a mean 0.8 powers of ten (6% of the free energy of vaporisation), and Mo's and Rh's fluorides by up to 4.", "crowding": "A fragment's binding weakens as in DFT's layers of it, or of one with the same two or more atoms other than H, and steeply beyond the densest, which a small cell can make too sharp for a large ligand. Any other, and NH3, is raised by the layer's spreading pressure times its van der Waals footprint, and if it's volatile by at most its binding. Any attraction in DFT's layers is left out, unless single atoms gather into islands. A gas with a calculated vapour pressure counts as volatile above 1e-4 Pa, a sharp switch that can itself start or stop the growth. Only this cycle's own layers lend their curves, so another cycle on this face may crowd the same fragment differently. A molecule that may lie on top of the layer takes almost no room, so one that evaporates slowly can pile up past a layer. A metal complex's saddle is raised as its reactants are, and any other by the mean of its two sides. There are no hydrogen bonds between unlike species, so NH3 and H2O are hindered too much. In 5678 of our rev-vdW-DF2 calculations of a fragment or a saddle in a layer of another, made after this rule was chosen, the mean rise was 0.52 eV, and 0.80 eV by this rule, whose mean error was 0.50 eV (77% of the rises' mean size). 40% of those layers were of O, CO, Cl or F, and 75% on pure metals. A full layer can jam, since a step's products need their whole size in it, which can give a false lack of growth. Growth can be very sensitive to those sizes: making one residue 7% smaller cut one cycle's a hundredfold, and giving fragments that differ only in H their own sizes, in place of one, moved some onsets by over 200 K, in several functionals alike. The model also assumes that H crowds only H, that bare metal atoms crowd only each other, that a co-reactant's own O, N, halogen, Si, B, Al or Zn species crowd only each other (but for O beside a halide or oxide precursor), and that all the rest crowd each other. In DFT's layers those groups do crowd each other. The assumption stands in for a real layer's defects and for reactions on top of it, so the groups' amounts can add up to more than a real face holds. One further run has a single group."}, "checks_against_measurements": ["This model missed our pass mark against published processes (70% of each outcome right, and temperatures within 50 K, better than guessing their median and 75% in order). So did an earlier version, whose cases guided its changes. It ran at its own doses, on flat faces, and is fitted to no case, but wasn't built blind to any. Growth counted, self-limited or not, at any temperature that the paper tried, unless one foreign solid stayed favoured. The figures are rev-vdW-DF2's. Its new cases are too few for a pass. Of 6 processes that grew the metal, it grew it in 3, but all of those are just old cases with one more dose. In 6 that grew an oxide or a nitride, it grew no metal, but nothing else either. For 7 precursors, its temperatures of decomposition were a mean 219 K from the published ones (42% of the absolute temperature; +162 K with its sign), or 120 K (23%; +40 K) if their carbon can become graphite, against 85 K for guessing their median. Many of the published ones are only upper bounds, and one is disputed. On the old cases, which are no test of the changes, it grew the metal in 19 of the 24 that did (RPBE in 4, and rev-vdW-DF2 in 2 if every adsorbate crowds every other), and wrongly in 3 of the 11 that didn't. It was off by 78 K (16%; +58 K) in 18 lowest reported temperatures of growth, against 47 K for guessing, and by 267 K (50%; +255 K) in 8 of decomposition, or 126 K (24%; +37 K) with graphite, against 86 K. Temperatures outside 50 to 650 °C count as those ends, and without graphite 9 of the 15 precursors didn't decompose below 650 °C. Most of the processes that grew the metal burn the ligands of Ru, Rh or Ir, and none confirms the model's growth from a chloride, or of a silicide or an aluminide.", "Against the tabulated enthalpies of 26 whole reactions of 12 precursors (halides, carbonyls and RuO₄), for each molecule of precursor, the mean absolute error was 1.57 eV (47% of the mean size) in rev-vdW-DF2, 1.59 (47%) in r²SCAN+rVV10, 1.94 (57%) in optB88-vdW and 1.76 (52%) in RPBE. Every one was too far uphill in every method, so the methods' spread doesn't show this error. VASP repeated three of them in all but RPBE, and was a further 0.05 to 0.36 eV uphill (2% to 13% of the error). In rev-vdW-DF2, 93 differences between them of over 0.3 eV (5.1 on average) were 15% off, and 95% had the right sign. So rev-vdW-DF2 missed our pass mark (0.5 eV and 15%). For 3 that burn two precursors' ligands, the mean absolute error was 5.53 eV (8.9% of the mean size) in rev-vdW-DF2, 4.46 (7.1%) in r²SCAN+rVV10, 5.67 (9.1%) in optB88-vdW and 4.88 (7.8%) in RPBE. So rev-vdW-DF2 missed our pass mark (the same).", "Against 15 barriers of small molecules on Ru, Rh, Ir and NiAl, derived from measurements (three are those of functionals that match molecular beams, one of them RPBE), the mean absolute error was 0.41 eV (46% of the mean size) in rev-vdW-DF2, 0.50 (55%) in r²SCAN+rVV10, 0.35 (39%) in optB88-vdW and 0.16 (18%) in RPBE. On average rev-vdW-DF2 put the 7 from the gas 0.56 eV (77%) too low, the 5 splittings on the surface 0.29 eV (31%) too low and the 3 recombinations 0.28 eV (22%) too high. In rev-vdW-DF2, 29 differences between them of over 0.2 eV (0.87 on average) were 58% off, and 86% had the right sign. So rev-vdW-DF2 missed our pass mark (0.2 eV and 25%, with differences under 50% off and 85% right in sign). RPBE met it. Trends between faces are barely tested. No measured case had a halogen, a precursor or a large ligand, or was on Mo or a silicide.", "Against 9 binding energies of H, O and small molecules on Ru, Rh and Ir, derived from measurements, the mean absolute error was 0.33 eV (29% of the mean size) in rev-vdW-DF2, 0.49 (43%) in r²SCAN+rVV10, 0.33 (29%) in optB88-vdW and 0.29 (25%) in RPBE. In rev-vdW-DF2, all of them were too strong. RPBE's error is mostly that of NH₃ and two alkanes, which it binds too weakly or not at all. In rev-vdW-DF2, 7 differences between them of over 0.2 eV (0.61 on average) were 25% off, and 100% had the right sign. So rev-vdW-DF2 missed our pass mark (0.2 eV and 25%, with differences under 50% off and 85% right in sign). Trends between faces are barely tested. No measured case had a halogen, a precursor or a large ligand, or was on Mo or a compound."], "this_network": {"fragments": 63, "steps": {"with a saddle": 97, "with no saddle on their lowest proposed path": 1, "with an estimated top": 3, "dropped, since a fragment of theirs falls apart by itself": 1}, "layers": 16}, "how_steps_are_given": "Each functional's list is the reaction energy and the barrier (electronic, in eV), and log10 of the rate constant per second at 200, 300 and 400 °C. All are for the bare face, and count from reactants that lie apart, so crowding changes them. A rate is the constant times each reactant's coverage, and a landing's is for one site at its dose's pressure. The bonds and the prefactor are rev-vdW-DF2's, and the prefactor goes with the electronic barrier at 300 °C. The lists of fastest steps rank only scissions, chosen transfers and desorption, and not additions or most other reverse steps, which may be faster.", "cycle": {"simulation": "rev-vdW-DF2's at 200 °C", "outcome": "self-limited growth, off the film's composition", "its last cycle's balance for each Ru atom, to two figures, without traces but with side reactions, which an endless supply of gas can make huge": "0.34 [RuCl2(CO)3]2(g) + 0.33 RuCl2(CO)3(g) + H2(g) → Ru(s) + 3 CO(g) + 2 HCl(g)", "route": "One closed route along that cycle's net flows, for one unit of Ru. Others run beside it, so its net reaction needn't be the balance. On balance this route takes up no SiCl4.", "net": {"reaction": "1/2 [RuCl2(CO)3]2(g) + H2(g) → Ru(s) + 3 CO(g) + 2 HCl(g)", "electronic energy, and free energy at 200, 300 and 400 °C with each gas at 1 bar, in eV": {"rev-vdW-DF2": [3.17, 0.48, -0.04, -0.54], "r²SCAN+rVV10": [3.48, 0.79, 0.28, -0.23], "optB88-vdW": [3.27, 0.58, 0.06, -0.44], "RPBE": [2.64, -0.05, -0.56, -1.07]}, "agreement": "The functionals disagree on the sign at 300 °C, where they differ by up to 0.84 eV, or 357% of its mean size.", "by_other_methods": {"about": "Enthalpy at 298 K, partly from measurement. The gases and the solid's free atoms are in each method, in Gaussians, with rev-vdW-DF2's vibrations. The atoms condense by their elements' measured enthalpies of sublimation (CRC Handbook, 2000), and a compound forms from its elements in rev-vdW-DF2. It has no spin–orbit coupling, whose lowering of a heavy atom would put deposition further downhill. No rate or simulation uses it. Against the tabulated enthalpies of 12 reductions of gaseous halides and oxides by H₂, the mean absolute error was 0.46 eV (20% of the mean size) in ωB97M-V, 0.55 (23%) in ωB97M(2) and 0.35 (15%) in CCSD(T). So ωB97M-V missed our pass mark (0.5 eV and 15%). On the 26 reactions by which the slabs' methods were checked, the mean absolute error was 0.72 eV (21% of the mean size) in ωB97M-V, 0.85 (25%) in ωB97M(2) and 0.32 (9.4%) in CCSD(T). On the 3 that burn ligands, the mean absolute error was 1.68 eV (2.7% of the mean size) in ωB97M-V, 1.68 (2.7%) in ωB97M(2) and 0.32 (2.1%) in CCSD(T) (on the 1 that gave a value). No scored case had Rh or Ir.", "enthalpy_at_25_°C_eV": {"CCSD(T)": 2.09, "ωB97M-V": 1.74, "ωB97M(2)": 2.51}}}, "doses": [{"dose": "[RuCl2(CO)3]2", "sum": "1/2 [RuCl2(CO)3]2(g) → 1/3 Ru(s) + 2/3 RuCl3* + 3 CO(g)", "steps": [{"step": "[RuCl2(CO)3]2(g) → 2 RuCl2(CO)3*", "times": "1/2", "rev-vdW-DF2": [-4.43, 0.0, 3.6, 3.4, 2.5], "r²SCAN+rVV10": [-4.64, 0.0, 3.6, 3.5, 3.3], "optB88-vdW": [-4.23, 0.0, 3.6, 3.5, 2.9], "RPBE": [-1.19, 0.0, 0.7, -1.3, -2.7]}, {"step": "RuCl2(CO)3* → RuCl2(CO)2* + CO*", "rev-vdW-DF2": [-0.83, 0.51, 7.1, 8.1, 8.8], "r²SCAN+rVV10": [-0.89, 0.48, 7.5, 8.4, 9.0], "optB88-vdW": [-0.79, 0.44, 7.8, 8.7, 9.3], "RPBE": [-0.83, 0.35, 8.8, 9.5, 9.9], "bonds_at_the_saddle": "Ru–C 2.57 Å", "log10_prefactor": 12.6}, {"step": "RuCl2(CO)2* → RuCl2(CO)* + CO*", "note": "In DFT further bonds parted beyond its top.", "rev-vdW-DF2": [0.02, 0.74, 5.3, 6.6, 7.6], "r²SCAN+rVV10": [-0.06, 0.79, 4.7, 6.2, 7.2], "optB88-vdW": [0.02, 0.72, 5.5, 6.8, 7.7], "RPBE": [-0.31, 0.64, 6.2, 7.5, 8.3], "bonds_at_the_saddle": "Ru–C 2.99 Å", "log10_prefactor": 13.1}, {"step": "RuCl2(CO)* → RuCl(CO)* + Cl*", "times": "1/3", "rev-vdW-DF2": [0.14, 0.23, 10.8, 11.2, 11.5], "r²SCAN+rVV10": [0.16, 0.25, 10.5, 11.0, 11.3], "optB88-vdW": [0.13, 0.19, 11.2, 11.5, 11.7], "RPBE": [0.13, 0.28, 10.2, 10.7, 11.1], "bonds_at_the_saddle": "Ru–Cl 3.23 Å", "log10_prefactor": 13.2}, {"step": "RuCl2(CO)* → RuCl2* + CO*", "times": "2/3", "rev-vdW-DF2": [-0.17, 0.99, 2.3, 4.1, 5.4], "r²SCAN+rVV10": [-0.16, 1.16, 0.5, 2.6, 4.1], "optB88-vdW": [-0.18, 0.99, 2.3, 4.1, 5.4], "RPBE": [-0.16, 1.12, 0.9, 2.9, 4.4], "bonds_at_the_saddle": "Ru–C 2.13 Å", "log10_prefactor": 12.8}, {"step": "RuCl(CO)* → RuCl* + CO*", "times": "1/3", "rev-vdW-DF2": [0.25, 0.8, 3.9, 5.4, 6.4], "r²SCAN+rVV10": [0.33, 0.88, 3.1, 4.7, 5.8], "optB88-vdW": [0.24, 0.83, 3.6, 5.1, 6.1], "RPBE": [0.09, 0.98, 2.0, 3.8, 5.1], "bonds_at_the_saddle": "Ru–C 2.41 Å", "log10_prefactor": 12.4}, {"step": "RuCl* → Ru* + Cl*", "times": "1/3", "rev-vdW-DF2": [0.81, 0.86, 3.4, 5.0, 6.1], "r²SCAN+rVV10": [0.69, 0.73, 4.7, 6.1, 7.0], "optB88-vdW": [0.83, 0.86, 3.4, 5.0, 6.1], "RPBE": [0.95, 0.96, 2.3, 4.1, 5.4], "bonds_at_the_saddle": "Ru–Cl 4.24 Å", "log10_prefactor": 12.5}, {"step": "RuCl2* + Cl* → RuCl3*", "times": "2/3", "rev-vdW-DF2": [0.17, 0.51, 7.0, 8.0, 8.6], "r²SCAN+rVV10": [0.21, 0.56, 6.5, 7.6, 8.3], "optB88-vdW": [0.13, 0.48, 7.3, 8.2, 8.9], "RPBE": [0.06, 0.58, 6.3, 7.4, 8.2], "bonds_at_the_saddle": "Ru–Cl 3.47 Å", "log10_prefactor": 12.5}, {"step": "CO* → CO(g)", "times": "3", "rev-vdW-DF2": [1.77, 1.77, -2.3, 0.8, 3.0], "r²SCAN+rVV10": [1.87, 1.87, -3.4, -0.1, 2.2], "optB88-vdW": [1.72, 1.72, -1.7, 1.3, 3.4], "RPBE": [1.4, 1.4, 1.7, 4.1, 5.7], "log10_prefactor": 16.4}, {"step": "Ru* → Ru(s)", "times": "1/3", "reaction_energy_eV": {"rev-vdW-DF2": -1.86, "r²SCAN+rVV10": -1.65, "optB88-vdW": -1.77, "RPBE": -1.63}}]}, {"dose": "H2", "sum": "2/3 RuCl3* + H2(g) → 2/3 Ru(s) + 2 HCl(g)", "steps": [{"step": "RuCl3* → RuCl2* + Cl*", "times": "2/3", "rev-vdW-DF2": [-0.17, 0.35, 9.5, 10.2, 10.6], "r²SCAN+rVV10": [-0.21, 0.35, 9.4, 10.1, 10.6], "optB88-vdW": [-0.13, 0.35, 9.5, 10.1, 10.6], "RPBE": [-0.06, 0.51, 7.8, 8.7, 9.4], "bonds_at_the_saddle": "Ru–Cl 3.47 Å", "log10_prefactor": 13.2}, {"step": "RuCl2* → RuCl* + Cl*", "times": "2/3", "rev-vdW-DF2": [0.56, 3.4, 5.1, 6.3], "r²SCAN+rVV10": [0.65, 0.88, 3.9, 5.5, 6.7], "optB88-vdW": [0.55, 0.89, 3.7, 5.4, 6.6], "RPBE": [0.38, 0.87, 4.0, 5.6, 6.7], "bonds_at_the_saddle": "Ru–Cl 3.66 Å", "log10_prefactor": 13.2}, {"step": "H2(g) → H2*", "rev-vdW-DF2": [-0.35, 0.0, 5.8, 5.7, 5.7], "r²SCAN+rVV10": [-0.48, 0.0, 5.8, 5.7, 5.7], "optB88-vdW": [-0.26, 0.0, 5.8, 5.7, 5.7], "RPBE": [-0.13, 0.0, 4.9, 4.8, 4.8]}, {"step": "RuCl* → Ru* + Cl*", "times": "2/3", "values": "as above"}, {"step": "H2* → 2 H*", "rev-vdW-DF2": [-0.1, 0.09, 12.7, 12.8, 12.8], "r²SCAN+rVV10": [-0.07, 0.09, 12.7, 12.8, 12.8], "optB88-vdW": [-0.12, 0.12, 12.4, 12.5, 12.6], "RPBE": [-0.05, 0.1, 12.6, 12.7, 12.8], "bonds_at_the_saddle": "H–H 1.32 Å", "log10_prefactor": 13.6}, {"step": "Cl* + H* → HCl*", "times": "2", "rev-vdW-DF2": [0.74, 0.8, 4.9, 6.3, 7.3], "r²SCAN+rVV10": [0.75, 0.88, 4.0, 5.6, 6.6], "optB88-vdW": [0.72, 0.8, 4.8, 6.2, 7.2], "RPBE": [0.59, 0.74, 5.5, 6.8, 7.7], "bonds_at_the_saddle": "Cl–H 1.51 Å", "log10_prefactor": 13.3}, {"step": "HCl* → HCl(g)", "times": "2", "rev-vdW-DF2": [0.25, 0.25, 11.9, 12.2, 12.4], "r²SCAN+rVV10": [0.33, 0.33, 11.1, 11.6, 11.9], "optB88-vdW": [0.25, 0.25, 11.9, 12.2, 12.4], "RPBE": [-0.18, 0.0, 13.0, 13.1, 13.1], "log10_prefactor": 14.5}, {"step": "Ru* → Ru(s)", "times": "2/3", "values": "as above"}]}]}, "competing_reactions": {"fastest_steps_of_each_reactant_and_ligand": {"RuCl2(CO)3*": [{"step": "RuCl2(CO)3* → RuCl(CO)3* + Cl*", "rev-vdW-DF2": [-0.16, 0.28, 10.1, 10.6, 11.0], "r²SCAN+rVV10": [-0.17, 0.27, 10.2, 10.7, 11.0], "optB88-vdW": [-0.14, 0.28, 10.1, 10.6, 10.9], "RPBE": [-0.24, 0.19, 11.0, 11.4, 11.6], "bonds_at_the_saddle": "Ru–Cl 3.28 Å", "log10_prefactor": 13.0}, {"step": "RuCl2(CO)3* + Si* → RuCl(CO)3* + SiCl*", "rev-vdW-DF2": [-0.87, 0.4, 8.5, 9.2, 9.7], "r²SCAN+rVV10": [-1.03, 0.46, 7.8, 8.7, 9.3], "optB88-vdW": [-0.86, 0.37, 8.9, 9.5, 10.0], "RPBE": [-1.24, 0.41, 8.5, 9.2, 9.7], "bonds_at_the_saddle": "Ru–Cl 2.79 Å, Cl–Si 2.49 Å", "log10_prefactor": 12.8}, {"step": "RuCl2(CO)3* → RuCl2(CO)2* + CO*", "values": "as above"}, {"step": "RuCl2(CO)3* → RuCl2(CO)3(g)", "rev-vdW-DF2": [3.15, 3.15, -14.6, -8.9, -4.9], "r²SCAN+rVV10": [3.37, 3.37, -17.0, -10.8, -6.5], "optB88-vdW": [3.1, 3.1, -14.0, -8.4, -4.5], "RPBE": [1.18, 1.18, 6.4, 8.4, 9.9], "log10_prefactor": 18.8}], "SiCl4*": [{"step": "SiCl4* → SiCl4(g)", "rev-vdW-DF2": [0.42, 0.42, 11.8, 12.4, 12.8], "r²SCAN+rVV10": [0.52, 0.52, 10.7, 11.4, 11.9], "optB88-vdW": [0.51, 0.51, 10.8, 11.6, 12.1], "RPBE": [-0.4, 0.0, 13.0, 13.1, 13.1], "log10_prefactor": 16.0}, {"step": "SiCl4* → SiCl3* + Cl*", "note": "Its top is the highest of several saddles.", "rev-vdW-DF2": [-1.08, 0.64, 5.7, 6.9, 7.7], "r²SCAN+rVV10": [-1.01, 0.72, 4.8, 6.1, 7.1], "optB88-vdW": [-0.97, 0.72, 4.8, 6.1, 7.0], "RPBE": [-0.61, 1.11, 0.7, 2.7, 4.1], "bonds_at_the_saddle": "Si–Cl 2.15 Å", "log10_prefactor": 12.5}], "H2*": [{"step": "H2* → 2 H*", "values": "as above"}, {"step": "H2* → H2(g)", "rev-vdW-DF2": [0.35, 0.35, 11.5, 12.1, 12.4], "r²SCAN+rVV10": [0.48, 0.48, 10.1, 10.9, 11.4], "optB88-vdW": [0.26, 0.26, 12.5, 12.8, 13.1], "RPBE": [0.13, 0.13, 13.0, 13.1, 13.1], "log10_prefactor": 15.1}, {"step": "H2* + Cl* → HCl* + H*", "rev-vdW-DF2": [0.63, 0.76, 5.2, 6.4, 7.3], "r²SCAN+rVV10": [0.67, 0.84, 4.4, 5.8, 6.8], "optB88-vdW": [0.6, 0.74, 5.4, 6.6, 7.5], "RPBE": [0.54, 0.72, 5.7, 6.8, 7.7], "bonds_at_the_saddle": "H–H 1.17 Å, H–Cl 1.51 Å", "log10_prefactor": 13.1}], "CO*": [{"step": "CO* → CO(g)", "values": "as above"}, {"step": "CO* → C* + O*", "rev-vdW-DF2": [0.97, 2.82, -17.4, -12.3, -8.6], "r²SCAN+rVV10": [0.8, 2.87, -17.9, -12.6, -9.0], "optB88-vdW": [0.95, 2.78, -16.9, -11.9, -8.3], "RPBE": [1.68, 3.33, -22.9, -16.8, -12.5], "bonds_at_the_saddle": "C–O 1.84 Å", "log10_prefactor": 12.5}]}, "the_precursor_alone": {"about": "One dose and purge of the precursor on the clean face at 400 °C, in rev-vdW-DF2's simulation.", "gases_given_off_less_taken_up_per_nm2": {"CO(g)": 130, "RuCl2(CO)3(g)": -44, "Cl2(g)": 25, "SiCl4(g)": 7.5, "[RuCl2(CO)3]2(g)": -0.31, "RuCl3(g)": 0.032}, "left_on_each_nm2": {"Cl*": 8.2}, "doubt": "For its gases to leave at 400 °C, the model's crowding has to weaken their binding: Cl2's by at least 1.1 eV. On a real face they may stay, or react in another way.", "one_of_its_routes": "RuCl2(CO)3(g) → Ru(s) + Cl2(g) + 3 CO(g)", "steps": [{"step": "RuCl2(CO)3(g) → RuCl2(CO)3*", "rev-vdW-DF2": [-3.15, 0.0, 1.3, 2.9, 3.6], "r²SCAN+rVV10": [-3.37, 0.0, 0.2, 2.0, 3.1], "optB88-vdW": [-3.1, 0.0, 0.9, 2.5, 3.5], "RPBE": [-1.18, 0.0, 3.7, 3.7, 3.6]}, {"step": "RuCl2(CO)3* → RuCl2(CO)2* + CO*", "values": "as above"}, {"step": "RuCl2(CO)2* → RuCl2(CO)* + CO*", "values": "as above"}, {"step": "RuCl2(CO)* → RuCl2* + CO*", "values": "as above"}, {"step": "RuCl2* → RuCl* + Cl*", "values": "as above"}, {"step": "RuCl* → Ru* + Cl*", "values": "as above"}, {"step": "CO* → CO(g)", "times": "3", "values": "as above"}, {"step": "2 Cl* → Cl2(g)", "note": "No minimum was found for Cl2*, whose pieces stand for it.", "rev-vdW-DF2": [3.25, 3.25, -19.3, -13.4, -9.3], "r²SCAN+rVV10": [3.52, 3.52, -22.2, -15.8, -11.3], "optB88-vdW": [3.24, 3.24, -19.2, -13.3, -9.2], "RPBE": [2.45, 2.45, -10.7, -6.3, -3.2], "log10_prefactor": 15.2}, {"step": "Ru* → Ru(s)", "values": "as above"}]}, "by_thermodynamics": {"about": "Each reactant's most favourable overall reaction by itself or with the film, whatever its rate, among the calculated solids and this network's gases, by rev-vdW-DF2's free energy at 300 °C.", "[RuCl2(CO)3]2": {"reaction": "4 RuSi(s) + [RuCl2(CO)3]2(g) → 3 SiO2(s) + 6 Ru(s) + 6 C(s) + SiCl4(g)", "electronic energy, and free energy at 200, 300 and 400 °C with each gas at 1 bar, in eV": {"rev-vdW-DF2": [-14.03, -12.64, -12.37, -12.09], "r²SCAN+rVV10": [-14.93, -13.54, -13.28, -12.99], "optB88-vdW": [-15.08, -13.7, -13.43, -13.15], "RPBE": [-10.57, -9.18, -8.91, -8.63]}, "agreement": "The functionals agree on the sign at 300 °C, where they differ by up to 4.52 eV, or 38% of its mean size."}, "SiCl4": "none", "H2": "none"}, "decomposition_in_the_gas": {"method": "Single points in Gaussian bases in our DFT code, on PBE0-D3(BJ) structures, for the single steps that a search with the learned potential OrbMol-v2 found likeliest. Saddles have transition-state theory's rates, and bonds that break without one a ceiling, from rejoining at every collision. The rates are for 10 Pa of the vapour in 100 Pa of N2, and are forward ones alone, so less is lost where the products rejoin. Surfaces, chains and routes of several steps aren't counted, and can be far faster. Against 5 measured rates of silanes' and aluminium alkyls' eliminations at high pressure, the rates were off by a mean factor of 18.1 in ωB97M-V, 19.8 in PBE0-D3(BJ) and 86.0 in r²SCAN-D4. As free-energy barriers, in ωB97M-V, 8 differences between them of over 0.2 eV (0.68 on average) were 29% off, and 100% had the right sign. So ωB97M-V missed our pass mark (tenfold, with differences under 50% off and 85% right in sign). No transition metal's rate was checked, nor the slowing at low pressure. These rates aren't in the simulation.", "[RuCl2(CO)3]2": {"fastest_at_400_°C": "Ru2Cl4(CO)6 → Ru2Cl4(CO)5 + CO", "doubts": ["Some of these results are doubtful; see the notes after them."], "log10 of a ceiling on the calculated channels' forward rate per second at 200, 300 and 400 °C": {"ωB97M-V": [6.9, 6.8, 6.8], "PBE0-D3(BJ)": [6.9, 6.8, 6.4], "r²SCAN-D4": [6.8, 6.8, 6.2], "ωB97M(2)": [6.9, 6.8, 6.8], "CCSD(T)": [6.9, 6.8, 6.8]}, "note": "The rate also counts the bridged molecule's own channels, which fade as it splits, so it can fall with temperature.", "notes_on_the_results": {"doubts": ["The splitting of Ru2Cl4(CO)6 isn't counted as decomposition. In ωB97M-V, under 0.1% of the formula units in 10 Pa are single RuCl2(CO)3 at 100 °C, and 6.03% at 400 °C. The total lacks their reactions with each other, and the oligomers' own channels, but for a neutral ligand's loss."]}}, "SiCl4": {"fastest_at_400_°C": "SiCl4 → SiCl3 + Cl", "log10 of a ceiling on the calculated channels' forward rate per second at 200, 300 and 400 °C": {"ωB97M-V": [-33.7, -25.2, -19.3], "PBE0-D3(BJ)": [-31.8, -23.6, -18.0], "r²SCAN-D4": [-31.6, -23.5, -17.9], "ωB97M(2)": [-33.3, -24.9, -19.1], "CCSD(T)": [-32.7, -24.4, -18.6]}}, "H2": {"fastest_at_400_°C": "H2 → 2 H", "log10 of a ceiling on the calculated channels' forward rate per second at 200, 300 and 400 °C": {"ωB97M-V": [-39.8, -31.6, -25.8], "PBE0-D3(BJ)": [-38.0, -30.1, -24.5], "r²SCAN-D4": [-39.4, -31.3, -25.6], "ωB97M(2)": [-39.8, -31.6, -25.8], "CCSD(T)": [-40.2, -31.9, -26.1]}}}}, "simulated_growth": {"about": "Simulated every 25 °C. Growth is the metal's atoms a nm² in the last cycle, and counts from 0.15. It's unlimited, as in chemical vapour deposition, if it's over 30 or if a dose of the precursor by itself still deposits over a quarter as much after 200 to 1,900 s of it, on the shared steps, which lack any traps or routes that this cycle's add. That deposit may then still be changing, by tenfold or more. What one reactant deposits otherwise is named at about that share, and etching is a net loss of the metal. Such rates assume an endless supply of gas. Self-limited growth needn't be saturated, since the cycle may clear the residues that stop a reactant by itself. A window is where growth is self-limited, the metal's share of the deposit is within 9 at.% of the film's, the precursor doesn't go on depositing with its residues, and no foreign solid is named. One is named only if it's favoured at the end of every dose (in unlimited growth, of the precursor's), among the elements and the incomplete set of compounds, nearly all binary, that were calculated. The face also has to hold over one atom a nm² of each of its foreign elements, even if only in whole ligands, so a solid may be favoured within a window too. Of several, the one that gains most for each of its atoms is named, though another may be more stable. All four functionals put every checked deposition from a halide, a carbonyl or RuO4 too far uphill, by about half of its enthalpy's mean size, so a lack of growth, or etching, may be false even where they agree.", "doubt": "Any metal from the precursor by itself grows at this compound face's rates, though it would soon cover the face, so such growth may be false. The precursor's carbon has no sink in the model's main runs, so any that stays shuts the face, and limits the growth by assumption. A lack of deposition by the precursor alone, or a window's upper end, is therefore no sign that it's stable. In the other limit, if its carbon can also become graphite with no barrier, which may be too easy, the precursor alone first goes on depositing at 300 °C in rev-vdW-DF2. Only bare C atoms and chains become graphite, so any other fragments can jam the face, and delay that by over 100 K. RuCl3 (which is assumed to be as volatile as RuI3) leaves as fast as its vapour pressure in the model allows at 400 to 525 °C in rev-vdW-DF2; 350 to 550 °C in r²SCAN+rVV10; 425 to 550 °C in optB88-vdW. That rate is an upper bound, and the pressure can be several powers of ten off, so any etching, onset or end of growth there is unsure.", "rev-vdW-DF2": {"outcomes": {"50 to 75 °C": "no growth of RuSi", "100 to 300 °C": "self-limited growth, off the film's composition", "325 to 650 °C": "unlimited growth, off the film's composition"}, "°C": [100, 150, 200, 250, 300, 350, 400], "Ru in a cycle": [0.31, 4.7, 5.0, 5.0, 5.2, 8.1, 30], "Si in a cycle": [0, 0, 0, 0, 0, 0, 0], "Ru from the precursor alone, with no sink for its carbon": [0, 0, 0.027, 0.028, 0.59, 5.2, 28], "Ru from the precursor alone, if its residues can form solids, and its carbon graphite, with no barrier": [0, 0, 0.027, 0.028, 0.59, 5.2, 28], "C left in broken ligands by its first dose": [0, 0, 0, 0, 0, 0, 0], "at_75_°C_where_the_cycles_give_no_growth": {"left_on_each_nm2": {"SiCl3*": 3.3, "RuCl(CO)2*": 1.4, "RuCl2*": 0.71, "RuCl2(CO)2*": 0.45}}}, "r²SCAN+rVV10": {"outcomes": {"50 to 100 °C": "no growth of RuSi, with solid SiO2 favoured", "125 °C": "self-limited growth, off the film's composition, with solid SiO2 favoured", "150 to 325 °C": "self-limited growth, off the film's composition", "350 to 650 °C": "unlimited growth, off the film's composition"}, "°C": [100, 150, 200, 250, 300, 350, 400], "Ru in a cycle": [0.12, 3.0, 5.0, 5.0, 5.0, 5.7, 14], "Si in a cycle": [0, 0.42, 0, 0, 0, 0, 0], "Ru from the precursor alone, with no sink for its carbon": [0.0099, 0, 0, 0.018, 0.17, 2.1, 10], "Ru from the precursor alone, if its residues can form solids, and its carbon graphite, with no barrier": [0.0099, 0, 0, 0.018, 0.17, 2.1, 10], "C left in broken ligands by its first dose": [0, 0, 0, 0, 0, 0, 0], "at_100_°C_where_the_cycles_give_no_growth": {"left_on_each_nm2": {"SiCl3*": 3.3, "RuCl(CO)2*": 1.2, "RuCl2(CO)2*": 0.59, "RuCl(CO)*": 0.52}, "most_limiting_step": "CO* → CO(g), in the dose and purge of [RuCl2(CO)3]2. Its barrier on the bare face is 1.87 eV. Made ten times faster both ways, it raises the growth a few cycles later from 0.12 to 0.4, the most of 6 tried that pile up no residue. Over the last 20 of 200 more cycles the mean growth is 0.4 with that haste, and 0.12 without."}}, "optB88-vdW": {"outcomes": {"50 to 75 °C": "no growth of RuSi", "100 to 300 °C": "self-limited growth, off the film's composition", "325 to 650 °C": "unlimited growth, off the film's composition"}, "°C": [100, 150, 200, 250, 300, 350, 400], "Ru in a cycle": [0.52, 4.9, 5.0, 5.0, 5.1, 7.5, 27], "Si in a cycle": [0.011, 0, 0, 0, 0, 0, 0], "Ru from the precursor alone, with no sink for its carbon": [0, 0.012, 0.023, 0.029, 0.52, 4.5, 23], "Ru from the precursor alone, if its residues can form solids, and its carbon graphite, with no barrier": [0, 0.012, 0.023, 0.029, 0.52, 4.5, 23], "C left in broken ligands by its first dose": [0, 0, 0, 0, 0, 0, 0], "at_75_°C_where_the_cycles_give_no_growth": {"left_on_each_nm2": {"SiCl3*": 3.3, "RuCl2*": 2.3, "RuCl2(CO)2*": 0.37, "RuCl(CO)*": 0.29}, "most_limiting_step": "CO* → CO(g), in the dose and purge of [RuCl2(CO)3]2. Its barrier on the bare face is 1.72 eV. Made ten times faster both ways, it raises the growth a few cycles later from 0.076 to 0.17, the most of 4 tried that pile up no residue. Over the last 20 of 200 more cycles the mean growth is 0.17 with that haste, and 0.076 without."}}, "RPBE": {"outcomes": {"50 to 75 °C": "no growth of RuSi", "100 to 300 °C": "self-limited growth, off the film's composition", "325 to 650 °C": "unlimited growth, off the film's composition"}, "°C": [100, 150, 200, 250, 300, 350, 400], "Ru in a cycle": [0.69, 3.9, 4.2, 3.9, 4.2, 5.9, 11], "Si in a cycle": [0, 0, 0, 0, 0, 0, 0], "Ru from the precursor alone, with no sink for its carbon": [0.011, 0.009, 0.057, 0.23, 0.95, 2.7, 8.5], "Ru from the precursor alone, if its residues can form solids, and its carbon graphite, with no barrier": [0.011, 0.009, 0.057, 0.23, 0.95, 2.7, 8.5], "C left in broken ligands by its first dose": [0, 0, 0, 0, 0, 0, 0], "at_75_°C_where_the_cycles_give_no_growth": {"left_on_each_nm2": {"RuCl2*": 3.1, "RuCl(CO)*": 0.14, "RuCl*": 0.098, "Cl*": 0.09}, "most_limiting_step": "RuCl* → Ru* + Cl*, in the dose and purge of H2. Its barrier on the bare face is 0.96 eV. Made ten times faster both ways, it raises the growth a few cycles later from 0.11 to 0.3, the most of 11 tried that pile up no residue. Over the last 20 of 200 more cycles the mean growth is 0.3 with that haste, and 0.11 without. It makes a bare adatom, which real growth may not need."}}, "rev-vdW-DF2, if every adsorbate crowds every other": {"50 to 75 °C": "no growth of RuSi", "100 to 300 °C": "self-limited growth, off the film's composition", "325 to 650 °C": "unlimited growth, off the film's composition"}, "rev-vdW-DF2, if a metal atom can join or leave the film with one halogen, as at a kink": {"50 to 250 °C": "self-limited growth, off the film's composition", "275 to 650 °C": "unlimited growth, off the film's composition"}}, "one_simulated_cycle": {"about": "Cycle 54 of rev-vdW-DF2's simulation at 200 °C, on each nm². Only the largest amounts are given.", "doses": [{"dose": "[RuCl2(CO)3]2", "gases_given_off_less_taken_up": {"CO(g)": 15, "[RuCl2(CO)3]2(g)": -1.7, "RuCl2(CO)3(g)": -1.6}, "left_after_its_purge": {"RuCl3*": 3.3, "Cl*": 0.051}, "change_in_solids": {"Ru(s)": 1.7}}, {"dose": "SiCl4", "gases_given_off_less_taken_up": {}, "left_after_its_purge": {"RuCl3*": 3.3, "Cl*": 0.083}, "change_in_solids": {}}, {"dose": "H2", "gases_given_off_less_taken_up": {"HCl(g)": 10, "H2(g)": -5.0}, "left_after_its_purge": {}, "change_in_solids": {"Ru(s)": 3.3}}]}, "simulated_window_up_to_400_°C": {"rev-vdW-DF2": "none", "r²SCAN+rVV10": "none", "optB88-vdW": "none", "RPBE": "none", "agreement": "No functional has one.", "rev-vdW-DF2, if every adsorbate crowds every other": "none", "rev-vdW-DF2, if a metal atom can join or leave the film with one halogen, as at a kink": "none", "self-limited growth, without the window's other conditions": {"rev-vdW-DF2": "100 to 300 °C", "r²SCAN+rVV10": "125 to 325 °C", "optB88-vdW": "100 to 300 °C", "RPBE": "100 to 300 °C"}}}